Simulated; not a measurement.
{"formula": "Sr2InReO6", "space_group": "P2_1/c", "property": "orbital make-up of the electronic states", "method": {"name": "r²SCAN, with Löwdin's projections of the states", "program": "our DFT code", "known_error": "In our tests on 61 crystals, our DFT code and VASP agreed within 0.05 eV on a centre and 1 point on a share nine times in ten, but another choice of orbitals often changes a share by 10 to 60% of itself, and typically moves a centre by 0.1 eV, or by 0.3 for an early metal's d and 0.7 for a metal's p."}, "notes": ["Our DFT code projects the states on free atoms' orbitals, made orthogonal by Löwdin's method, and our own script averages over energy, so counts and shares are approximate.", "A shell's centre is the mean energy of the middle 80% of its filled states, over all its element's atoms, and its marks are the means around their 10% and 90% points. Its count includes its share of the bonds, so a formally empty shell has one too.", "What a shell has below the lowest energy that is counted, as in the 2s bands of N, O and F, is left out, so its count can be short.", "Energies are from the valence-band top, and states are counted down to −12 eV, or −17 for In 5s. A shell may have gaps between its marks, so its centre is a mean and needn't be a level. Weight in a distant band can pull a mark far out, and the centre too.", "The shares of the highest filled and the lowest empty state are means over any states that are degenerate with them. Those within 0.3 eV can differ, since a flatter band nearby can outweigh that state.", "The rest of the states lies in shells that aren't named, such as most elements' outer s, or in no orbital, as between the atoms. Most metals' empty p shells aren't projected on, so their neighbours' counts and shares take in part of that weight.", "The empty d shell of Sr is projected on for the shares, and not for the counts.", "The d shell of Sr is wide enough to take in part of the neighbours' states, so its weight in the filled states can be too high.", "These states are calculated without spin–orbit coupling, which would split In 5p and Re 5d.", "The remaining notes are on the crystal's structure and ground state.", "The magnetic orders were compared without spin–orbit coupling, which is strong on Re, and can change which is lowest.", "r²SCAN can choose the wrong magnetic order, or give one to a crystal that really has none."], "caution": "The crystal's structure or ground state is in some doubt; see the notes after the results.", "structure": {"cell": {"a": 5.714, "b": 5.737, "c": 9.912, "beta": 125.65}, "sites": [["Sr", "4e", 0.2558, 0.0312, 0.7489], ["In", "2a", 0, 0, 0], ["Re", "2d", 0.5, 0, 0.5], ["O", "4e", 0.1964, 0.0126, 0.2628], ["O", "4e", 0.259, 0.7074, 0.0382], ["O", "4e", 0.335, 0.2273, 0.0331]], "relaxed_in": "r²SCAN", "starting_structure": "a calculated one from the Open Quantum Materials Database"}, "values": {"filled_shells": {"In 5s": {"electrons_per_atom": 0.5, "centre_eV": -7.93, "lower_mark_eV": -8.6, "upper_mark_eV": -4.8}, "In 5p": {"electrons_per_atom": 0.7, "centre_eV": -5.88, "lower_mark_eV": -7.4, "upper_mark_eV": -3.4}, "Re 5d": {"electrons_per_atom": 4.3, "centre_eV": -4.94, "lower_mark_eV": -7.3, "upper_mark_eV": -0.2}, "O 2p": {"electrons_per_atom": 5.1, "centre_eV": -4.42, "lower_mark_eV": -7.0, "upper_mark_eV": -2.9}}, "shares_within_0.3_eV_of_the_valence_band_top_percent": {"Re 5d": 56, "O 2p": 36, "Sr 4d": 3, "In 5p": 1, "In 5s": 1, "the rest": 3}, "shares_within_0.3_eV_of_the_conduction_band_bottom_percent": {"Re 5d": 59, "O 2p": 33, "Sr 4d": 3, "In 5p": 1, "In 5s": 1, "the rest": 3}, "shares_of_the_highest_filled_state_percent": {"Re 5d": 54, "O 2p": 39, "Sr 4d": 3, "In 5s": 2, "the rest": 2}, "shares_of_the_lowest_empty_state_percent": {"Re 5d": 62, "O 2p": 27, "Sr 4d": 5, "In 5p": 4, "the rest": 3}, "other_spins_edge_below_the_valence_band_top_eV": 2.58, "other_spins_edge_above_the_conduction_band_bottom_eV": 0.8, "top_and_bottom_have_opposite_spins": false}, "ground_state": {"method": "r²SCAN", "program": "our DFT code", "energy_above_hull_meV_per_atom": 37, "magnetic_order": "ferromagnetic"}, "notes_on_the_results": {"notes": ["The remaining notes are on the crystal's structure and ground state.", "Without a U, the gap in r²SCAN of a compound with moments on an open d shell can be several times too narrow."]}, "run_times": {"this_property": ["Our DFT code, r²SCAN single point with density of states, 2 runs (20 atoms, 100 k-points, 700-point k-mesh for the density of states, spin-polarised): 84 to 99 s each on 16 vCPUs (AMD EPYC).", "Of these, the runs added for the analysis of the shells (methods run: r²SCAN) used 22 vCPU-minutes.", "Of these, the runs added for the analysis of the band edges (methods run: r²SCAN) used 26 vCPU-minutes.", "A calculation may also rest on runs that weren't added for it."]}}